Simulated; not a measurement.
{"formula": "Sr3Te4O11", "space_group": "P-1", "property": "band gap", "method": {"name": "HSE06, without phonons or spin–orbit coupling, but for the values that name the coupling", "program": "dft"}, "notes": ["HSE06's band edges were sought on its k-mesh, at points where the ground state's bands lie at or near their edges, and where its own levels pointed to a narrower gap. So a place that symmetry doesn't fix is usually taken from those bands, and is only rough.", "The change that spin–orbit coupling makes to the gap is from HSE06 made self-consistent with it.", "Coordinates of k are in the reciprocal axes of the conventional cell.", "The remaining notes are on the crystal's structure and ground state.", "A measured crystal that otherwise matches it is reported with a distortion to a lower symmetry, which the calculated one lacks."], "values": {"band_gap_eV": 4.38, "gap_type": "indirect", "valence_top_at": "near k = (0.17, −0.46, 0.33)", "conduction_bottom_at": "near k = (0.02, 0.25, −0.27)", "least_direct_gap_eV": 4.42, "least_direct_gap_at": "near k = (0.05, −0.36, 0.34)", "band_gap_with_spin_orbit_eV": 4.36, "least_direct_gap_with_spin_orbit_eV": 4.4}, "structure": {"cell": {"a": 7.538, "b": 9.309, "c": 9.587, "alpha": 97.95, "beta": 109.67, "gamma": 101.83}, "sites": [["Sr", "2i", 0.1367, 0.4201, 0.1778], ["Sr", "2i", 0.2956, 0.5413, 0.6155], ["Sr", "2i", 0.3093, 0.0316, 0.1189], ["Te", "2i", 0.0139, 0.7521, 0.2736], ["Te", "2i", 0.0769, 0.8592, 0.7005], ["Te", "2i", 0.4596, 0.196, 0.547], ["Te", "2i", 0.4966, 0.6899, 0.0393], ["O", "2i", 0.0084, 0.9363, 0.8595], ["O", "2i", 0.0261, 0.649, 0.0989], ["O", "2i", 0.0474, 0.605, 0.3857], ["O", "2i", 0.1679, 0.2853, 0.4055], ["O", "2i", 0.1989, 0.7254, 0.7984], ["O", "2i", 0.2976, 0.3592, 0.8088], ["O", "2i", 0.3085, 0.8617, 0.3331], ["O", "2i", 0.3968, 0.3185, 0.1101], ["O", "2i", 0.4296, 0.1014, 0.8945], ["O", "2i", 0.4396, 0.597, 0.3732], ["O", "2i", 0.4795, 0.8091, 0.6243]], "relaxed_in": "r²SCAN", "starting_structure": "a measured one from the Crystallography Open Database"}, "ground_state": {"method": "r²SCAN", "program": "dft", "energy_above_hull_meV_per_atom": 0, "band_gap_eV": 3.62, "band_gap_with_spin_orbit_eV": 3.6, "magnetic_order": "none"}, "notes_on_the_results": {"notes": ["At their nearest, the two edges' k-points lie 0.21 Å⁻¹ apart.", "The remaining notes are on the crystal's structure and ground state.", "The crystal's relaxation began in space group P1 with 36 atoms in the primitive cell, and ended within 0.03 Å of the higher symmetry of space group P-1."], "on_the_method": {"known_error": "In our tests on crystals other than halides to which it gave 4 to 6 eV, HSE06 missed 14 measured band gaps by 0.4 eV on average, nearly always too narrow, and 28 edges of absorption by as much, either way."}}, "run_times": {"this_property": ["HSE06 single point with band energies (36 atoms, 12 k-points, bands at 9 k-points): 86 s on 32 vCPUs (AMD EPYC).", "HSE06 single point with band energies (36 atoms, 8 k-points, bands at 3 k-points): 82 s on 16 vCPUs (AMD EPYC).", "HSE06+SOC single point with band energies (36 atoms, 8 k-points, bands at 3 k-points): 27 min on 8 vCPUs (AMD EPYC).", "Together these used 4.8 vCPU-hours."]}}